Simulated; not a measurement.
{"material": "5 layers of InSe, stacked as AbbA CaaC AbbA BccB CaaC", "series": ["5 layers of InSe: the stacking changes"], "method": "Plane-wave PAW DFT in VASP, with static nuclei and a dipole correction, for a free-standing stack. It's relaxed in r²SCAN+rVV10 at 380 eV and 9×9 k-points, and again in each of rev-vdW-DF2, optB86b-vdW and LDA, on that method's own lattice. The lattice is the lone layer's. HSE06-D3(BJ) gives single points on the r²SCAN+rVV10 structures, at 350 eV and 6×6 k-points. Levels are generalised Kohn–Sham ones, on the mesh and the lines of symmetry, or for HSE06 on its mesh and at the main method's edges and valleys. Spin–orbit coupling is left out unless it's named, and starts with spin were tried in r²SCAN+rVV10. Each layer's type of structure is assumed, and it may never have been made in that form. The stacking is chosen, and keeps its threefold symmetry. It needn't be the lowest. The FFT grids are set by hand, so that compared runs share them, and VASP warns wherever one is under its accurate size.", "definitions": "A stacking's letters are its planes' sites from the bottom, with capitals for the anions and a space between layers. Two layers are parallel if the sites run the same way from the first plane of each to its second. The binding energy is against the layers alone on the same lattice, per area of one interface, and a spacing is between the facing planes of atoms. The potential's step is the electrostatic potential in the vacuum above less that below, and so is positive where the dipole points up. An electron's vacuum level is that much higher below than above. The polarisation is the dipole per area, which is ε₀ times the step. The moved electrons are those that cross the middle of a gap as the layers are put together.", "known_errors": ["Against measurements, r²SCAN+rVV10's mean absolute error, as a share of their mean, is 16% for the steps of BN's and four dichalcogenides' parallel stacks of 2 to 6 layers (chiefly Wang et al., arXiv:2108.07659, and Cao et al., arXiv:2407.20303; 14 values, mostly too low; 18% in changes between like cases, with 13 of 16 the right way; mark met); 0.3% for hexagonal layers' lattice constants, against their bulk crystals' (11 values, mostly too high; 2.2% in changes between like cases, with 53 of 53 the right way; mark met); 1.6% for the distances between layers' middles, against their bulk crystals' (13 values, mostly too high; 3.4% in changes between like cases, with 67 of 67 the right way; mark met). The marks are our own, and were set beforehand.", "r²SCAN+rVV10's steps are 10% off measured ones in bilayers and 20% in thicker stacks, for BN and dichalcogenides. It puts MoS₂'s above those of WS₂, MoSe₂ and WSe₂, where the one study of all four puts it lowest.", "The LDA has no long-range dispersion. Its binding energies in an early sample of bilayers differ from r²SCAN+rVV10's by 34% (144 cases, mostly below, and 50% at worst).", "Band edges and gaps weren't checked against measurements. These methods' gaps, HSE06's included, are usually under a free layer's quasiparticle gap."], "doubts": ["Some of these results are doubtful; see the notes after them."], "layers": [{"layer": "InSe", "structure": "of GaSe's type", "r²SCAN+rVV10": {"own_lattice_constant_A": 4.005, "strain_percent": 0.0, "size_of_its_own_step_V": 0.0}}], "each_layer_against_the_one_below": ["parallel", "parallel", "parallel", "parallel"], "lattice_constant_A": {"r²SCAN+rVV10": 4.005, "rev-vdW-DF2": 4.035, "optB86b-vdW": 4.022, "LDA": 3.951}, "binding_energy_meV_per_A2": {"r²SCAN+rVV10": 14.89, "LDA": 10.19}, "spacings_from_the_bottom_A": {"r²SCAN+rVV10": [3.123, 3.111, 3.111, 3.121], "rev-vdW-DF2": [3.012, 3.006, 3.005, 3.01], "optB86b-vdW": [3.016, 3.012, 3.012, 3.015], "LDA": [2.871, 2.871, 2.87, 2.869]}, "potential's_step_mV": {"r²SCAN+rVV10": -1.0, "rev-vdW-DF2": -10.3, "optB86b-vdW": -11.6, "LDA": -19.1}, "methods_agree_on_its_sign": "too small to tell in some", "polarisation_pC_per_m": {"r²SCAN+rVV10": -0.009, "rev-vdW-DF2": -0.091, "optB86b-vdW": -0.103, "LDA": -0.169}, "rise_of_the_mean_potential_at_the_atoms_from_each_layer_to_the_next_mV": {"r²SCAN+rVV10": [16.8, -0.4, -1.7, -15.6], "rev-vdW-DF2": [33.4, -5.8, -9.3, -29.0], "rev-vdW-DF2 with spin–orbit coupling": [33.7, -5.8, -9.4, -29.3], "optB86b-vdW": [31.3, -6.5, -9.1, -27.7], "LDA": [39.3, -11.5, -13.8, -33.8]}, "electrons_moved_up_across_each_gap_1e12_per_cm2": {"r²SCAN+rVV10": [-0.46, 0.31, 0.31, 0.42]}, "gap_eV": {"r²SCAN+rVV10": 1.096, "rev-vdW-DF2": 0.523, "rev-vdW-DF2 with spin–orbit coupling": 0.503, "optB86b-vdW": 0.601, "LDA": 0.597, "HSE06": 1.426}, "valence_and_conduction_edges_against_the_vacuum_above_eV": {"r²SCAN+rVV10": [-5.67, -4.574], "rev-vdW-DF2": [-5.593, -5.07], "rev-vdW-DF2 with spin–orbit coupling": [-5.564, -5.061], "optB86b-vdW": [-5.57, -4.968], "LDA": [-5.509, -4.912], "HSE06": [-5.872, -4.446]}, "their_places": {"r²SCAN+rVV10": ["0.07 of the way from Γ to K, with 10%, 25%, 31%, 24% and 10% on the layers from the bottom", "Γ, with 13%, 21%, 26%, 24% and 15% on the layers from the bottom"], "rev-vdW-DF2 with spin–orbit coupling": ["0.12 of the way from Γ to K, with 11%, 23%, 30%, 24% and 12% on the layers from the bottom", "Γ, with 17%, 19%, 22%, 22% and 20% on the layers from the bottom"], "HSE06": ["0.07 of the way from Γ to K, with 10%, 26%, 32%, 24% and 9% on the layers from the bottom", "Γ, with 13%, 21%, 27%, 24% and 15% on the layers from the bottom"]}, "r²SCAN+rVV10_structure": {"cell_A": [[3.4685, -2.0026, 0.0], [3.4685, 2.0026, 0.0], [0.0, 0.0, 54.0]], "fractional_positions": {"Se": "0.0000 0.0000 0.1371; 0.0000 0.0000 0.2361; 0.6667 0.6667 0.2939; 0.6667 0.6667 0.3929; 0.0000 0.0000 0.4505; 0.0000 0.0000 0.5495; 0.3333 0.3333 0.6071; 0.3333 0.3333 0.7061; 0.6667 0.6667 0.7639; 0.6667 0.6667 0.8629", "In": "0.3333 0.3333 0.1608; 0.3333 0.3333 0.2124; 0.0000 0.0000 0.3176; 0.0000 0.0000 0.3692; 0.3333 0.3333 0.4742; 0.3333 0.3333 0.5258; 0.6667 0.6667 0.6308; 0.6667 0.6667 0.6824; 0.0000 0.0000 0.7876; 0.0000 0.0000 0.8392"}}, "notes_on_the_results": {"doubts": ["At HSE06's coarser settings r²SCAN+rVV10's step is 0.8 mV, in place of -1.0, so HSE06's isn't given."]}, "run_times": ["r²SCAN+rVV10 relaxation in VASP, 3 runs (4 atoms): 139 to 314 s each on 8 vCPUs (AMD EPYC, Intel Xeon).", "r²SCAN+rVV10 relaxation in VASP (20 atoms): 2,198 s on 32 vCPUs (Intel Xeon).", "r²SCAN+rVV10 single point and bands in VASP (20 atoms): 1,282 s on 32 vCPUs (AMD EPYC).", "rev-vdW-DF2 relaxation in VASP, 2 runs (4 atoms): 170 to 180 s each on 8 vCPUs (AMD EPYC, Intel Xeon).", "rev-vdW-DF2 relaxation in VASP (20 atoms): 739 s on 16 vCPUs (AMD EPYC).", "rev-vdW-DF2 single point and bands in VASP (20 atoms): 341 s on 32 vCPUs (AMD EPYC).", "rev-vdW-DF2 single point and bands with spin–orbit coupling in VASP (20 atoms): 1,973 s on 32 vCPUs (AMD EPYC).", "optB86b-vdW relaxation in VASP, 2 runs (4 atoms): 99 to 178 s each on 8 vCPUs (AMD EPYC, Intel Xeon).", "optB86b-vdW relaxation in VASP (20 atoms): 942 s on 16 vCPUs (AMD EPYC).", "optB86b-vdW single point and bands in VASP (20 atoms): 668 s on 32 vCPUs (Intel Xeon).", "LDA relaxation in VASP, 2 runs (4 atoms): 37 to 49 s each on 8 vCPUs (AMD EPYC, Intel Xeon).", "LDA relaxation in VASP (20 atoms): 792 s on 16 vCPUs (AMD EPYC).", "LDA single point and bands in VASP (20 atoms): 368 s on 32 vCPUs (AMD EPYC).", "r²SCAN+rVV10 single points with spin in VASP (20 atoms): 1,160 s on 32 vCPUs (AMD EPYC).", "r²SCAN+rVV10 single points of the layers, together and alone, in VASP (20 atoms): 900 s on 32 vCPUs (AMD EPYC).", "HSE06-D3(BJ) single point in VASP (20 atoms): 3,174 s on 32 vCPUs (AMD EPYC)."]}